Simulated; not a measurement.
{"title": "C in place of Si, by its depth in H-covered Si(001)-2×1, strained by +3.0% in its plane", "sort": "surface segregation", "process": "epitaxy on Si from the vapour, or its doping, pretreatment or contamination", "equation": "C (deep) + Si (shallow) → C (shallow) + Si (deep)", "surface": "H-covered Si(001)-2×1, strained by +3.0% in its plane: rows of dimers, eight to a cell. Each dangling bond bears H.", "series": [{"series": "surface segregation, as the strain changes (dopant: C; crystal: Si; face: (001)-2×1; cover: H)", "what_changes": "the strain", "here": "strained by +3.0% in its plane"}, {"series": "surface segregation, as the dopant changes (crystal: Si; face: (001)-2×1; cover: H; strain: strained by +3.0% in its plane)", "what_changes": "the dopant", "here": "C"}, {"series": "surface segregation, as the cover changes (dopant: C; crystal: Si; face: (001)-2×1; strain: strained by +3.0% in its plane)", "what_changes": "the cover", "here": "H"}], "method": {"slab": "The slab has 14 atomic layers, and was built, before its strain, at the bulk's r²SCAN+rVV10 lattice constants. Its lowest two layers are held, as is the underside's ending of H. The top's reconstruction and cover were chosen, and weren't tested against others. The dopant was relaxed from the lattice's sites. No other form, such as an interstitial, was searched for. For this record DFT relaxed all but the 64 held atoms of the slab's 272 (Si₂₂₃CH₄₈), in a periodic cell of 15.84 by 15.84 Å at 90° (2.51 nm²) that is 32.5 Å high.", "dft": "Plane-wave PAW DFT in our DFT code, with a cutoff of 510 eV (around which the plane waves fade out), the single k-point (0.25, 0.25), Gaussian smearing of 0.02 eV and a dipole correction. Structures were converged on r²SCAN+rVV10's own forces, to 0.03 eV/Å unless a doubt says otherwise, by our optimiser, in which a learned potential only chooses the next point. Each energy is then a single point with a search for lower electronic states, magnetic ones included. The values in HSE06-D3(BJ), rev-vdW-DF2 and RPBE are such single points on r²SCAN+rVV10's structures, and not those methods' own minima or saddles. RPBE has no dispersion term, so can put a state that dispersion binds, as it does a large adsorbed molecule, far too high.", "search": "Each slab was relaxed by DFT from the built lattice, with no search for rebuilt forms, so a lower form may exist."}, "known_errors": ["This sort of step missed our check against measurements. Against 6 measured segregation enthalpies on Si(001) and Ge(001), r²SCAN+rVV10 was off by 0.29 eV on average (53% of their mean size), and too low in 4. On the same structures the error was 0.30 eV (53%) in HSE06-D3(BJ), 0.26 eV (47%) in rev-vdW-DF2, 0.28 eV (51%) in RPBE. Of 9 differences over 0.3 eV between those cases, r²SCAN+rVV10 had the right sign in 8, and was off by 0.39 eV (72%) on average. The references are all one laboratory's, from growth that may not have reached equilibrium, and no compound was checked.", "On our structures, mostly of non-metals, VASP's single points repeated 133 of r²SCAN+rVV10's barriers to 0.008 eV on average (1% of their mean size), and 159 reaction energies to 0.012 eV (1%). A finer k-mesh moved such values by under 0.01 eV on average (under 1%), and by 0.17 eV at most.", "Segregation energies can depend more on the k-mesh than that average, where the dopant gives a carrier. A dopant can also give its carrier to the surface's own states, and its energy then needn't have levelled off by the deep reference's layer.", "Energies are electronic ones, extrapolated to no smearing, with no zero-point, thermal or entropy terms and no spin–orbit coupling. They hold for this slab and coverage, and the slab's size wasn't varied for this case."], "values": [{"quantity": "segregation energy to the top atomic layer", "definition": "The neutral slab's energy with the C atom there, less that with it in the ninth atomic layer, so it's negative where the shallower site is favoured. There is one C atom to 251 Å² of the face, so neither state is the dilute bulk's. In a covered site the C atom starts bonded to that site's H.", "eV": {"r²SCAN+rVV10": -1.09, "HSE06-D3(BJ)": -1.17, "rev-vdW-DF2": -0.99, "RPBE": -1.11}, "agreement": "The slab's 3 methods with dispersion agree on the sign, and span 0.18 eV, or 17% of r²SCAN+rVV10's value. RPBE, without dispersion, has the same sign as r²SCAN+rVV10."}, {"quantity": "segregation energy to the second atomic layer", "definition": "As for the value before, at this site.", "eV": {"r²SCAN+rVV10": -0.41, "HSE06-D3(BJ)": -0.44, "rev-vdW-DF2": -0.39, "RPBE": -0.43}, "agreement": "The slab's 3 methods with dispersion agree on the sign, and span 0.05 eV, or 12% of r²SCAN+rVV10's value. RPBE, without dispersion, has the same sign as r²SCAN+rVV10."}, {"quantity": "segregation energy to the third atomic layer (between the dimer rows)", "definition": "As for the value before, at this site.", "eV": {"r²SCAN+rVV10": 0.56, "HSE06-D3(BJ)": 0.55, "rev-vdW-DF2": 0.5, "RPBE": 0.49}, "agreement": "The slab's 3 methods with dispersion agree on the sign, and span 0.06 eV, or 11% of r²SCAN+rVV10's value. RPBE, without dispersion, has the same sign as r²SCAN+rVV10."}, {"quantity": "segregation energy to the third atomic layer (under a dimer row)", "definition": "As for the value before, at this site.", "eV": {"r²SCAN+rVV10": -0.64, "HSE06-D3(BJ)": -0.66, "rev-vdW-DF2": -0.6, "RPBE": -0.62}, "agreement": "The slab's 3 methods with dispersion agree on the sign, and span 0.06 eV, or 9% of r²SCAN+rVV10's value. RPBE, without dispersion, has the same sign as r²SCAN+rVV10."}, {"quantity": "segregation energy to the fourth atomic layer (between the dimer rows)", "definition": "As for the value before, at this site.", "eV": {"r²SCAN+rVV10": 0.32, "HSE06-D3(BJ)": 0.32, "rev-vdW-DF2": 0.29, "RPBE": 0.29}, "agreement": "The slab's 3 methods with dispersion agree on the sign, and span 0.03 eV, or 9% of r²SCAN+rVV10's value. RPBE, without dispersion, has the same sign as r²SCAN+rVV10."}, {"quantity": "segregation energy to the fourth atomic layer (under a dimer row)", "definition": "As for the value before, at this site.", "eV": {"r²SCAN+rVV10": -0.45, "HSE06-D3(BJ)": -0.47, "rev-vdW-DF2": -0.42, "RPBE": -0.43}, "agreement": "The slab's 3 methods with dispersion agree on the sign, and span 0.05 eV, or 11% of r²SCAN+rVV10's value. RPBE, without dispersion, has the same sign as r²SCAN+rVV10."}, {"quantity": "segregation energy to the sixth atomic layer", "definition": "As for the value before, at this site.", "eV": {"r²SCAN+rVV10": -0.03, "HSE06-D3(BJ)": -0.03, "rev-vdW-DF2": -0.03, "RPBE": -0.03}, "agreement": "The slab's 3 methods with dispersion agree on the sign, and span 0.00 eV."}], "states": {"about": "All of these are r²SCAN+rVV10's, unless a key names another method. An atom's number is its place in the cell, and a bonded neighbour is any atom within about 1.3 times the sum of the covalent radii, which at a saddle can be a mere contact. Bader's charges are left out where their basins were doubtful, and on a slab with covalent bonds between like atoms, where their signs can mislead. Löwdin's are on another scale, and are too positive by the electrons that their orbitals miss, as their mean shows. A slab's gap and edges are those of the whole thin slab at its k-points, surface states and underside included, so they aren't the material's own. Those points omit Γ, so they can overstate even the slab's gap, and serve only to compare states. The dipole is the whole cell's, and is positive where its positive end is on top.", "each": [{"state": "C in the top atomic layer", "formula": "Si₂₂₃CH₄₈", "forms_relaxed_by_dft": 1, "bonded_neighbours_Å": {"C11": "H271 1.10, Si23 1.99, Si27 1.99, Si12 1.99"}, "loewdin_charges_e": {"C11": -0.8, "mean of all atoms": 0.04}, "gap_eV": {"r²SCAN+rVV10": 1.04, "HSE06-D3(BJ)": 1.47}, "band_edges_from_the_vacuum_eV": {"r²SCAN+rVV10": {"highest_filled": -4.95, "lowest_empty": -3.91}, "HSE06-D3(BJ)": {"highest_filled": -5.17, "lowest_empty": -3.7}}, "dipole_e_Å": 0.19, "positions_Å": "C11 8.73 7.92 23.67; Si12 10.70 7.92 23.90; Si23 8.15 6.20 22.85; Si27 8.15 9.64 22.85; H271 8.35 7.92 24.71"}, {"state": "C in the second atomic layer", "formula": "Si₂₂₃CH₄₈", "forms_relaxed_by_dft": 1, "bonded_neighbours_Å": {"C23": "Si39 1.98, Si7 1.99, Si11 1.99, Si38 2.05"}, "loewdin_charges_e": {"C23": -0.81, "mean of all atoms": 0.04}, "gap_eV": {"r²SCAN+rVV10": 1.02, "HSE06-D3(BJ)": 1.44}, "band_edges_from_the_vacuum_eV": {"r²SCAN+rVV10": {"highest_filled": -4.99, "lowest_empty": -3.97}, "HSE06-D3(BJ)": {"highest_filled": -5.21, "lowest_empty": -3.76}}, "dipole_e_Å": 0.13, "positions_Å": "Si7 8.54 4.32 23.71; Si11 8.54 7.56 23.71; C23 8.15 5.94 22.62; Si38 6.30 5.94 21.75; Si39 9.72 5.94 21.42"}, {"state": "C in the third atomic layer (between the dimer rows)", "formula": "Si₂₂₃CH₄₈", "forms_relaxed_by_dft": 1, "bonded_neighbours_Å": {"C38": "Si54 2.05, Si58 2.05, Si22 2.07, Si23 2.07"}, "loewdin_charges_e": {"C38": -0.73, "mean of all atoms": 0.04}, "gap_eV": {"r²SCAN+rVV10": 1.01, "HSE06-D3(BJ)": 1.44}, "band_edges_from_the_vacuum_eV": {"r²SCAN+rVV10": {"highest_filled": -4.99, "lowest_empty": -3.98}, "HSE06-D3(BJ)": {"highest_filled": -5.21, "lowest_empty": -3.77}}, "dipole_e_Å": 0.13, "positions_Å": "Si22 4.14 5.94 22.59; Si23 7.74 5.94 22.59; C38 5.94 5.94 21.56; Si54 5.94 4.22 20.44; Si58 5.94 7.65 20.44"}, {"state": "C in the third atomic layer (under a dimer row)", "formula": "Si₂₂₃CH₄₈", "forms_relaxed_by_dft": 1, "bonded_neighbours_Å": {"C39": "Si59 1.99, Si55 1.99, Si23 2.00, Si24 2.00"}, "loewdin_charges_e": {"C39": -0.79, "mean of all atoms": 0.04}, "gap_eV": {"r²SCAN+rVV10": 0.98, "HSE06-D3(BJ)": 1.4}, "band_edges_from_the_vacuum_eV": {"r²SCAN+rVV10": {"highest_filled": -4.97, "lowest_empty": -3.99}, "HSE06-D3(BJ)": {"highest_filled": -5.19, "lowest_empty": -3.79}}, "dipole_e_Å": 0.16, "positions_Å": "Si23 8.32 5.94 22.54; Si24 11.47 5.94 22.54; C39 9.90 5.94 21.30; Si55 9.90 4.25 20.24; Si59 9.90 7.63 20.24"}, {"state": "C in the fourth atomic layer (between the dimer rows)", "formula": "Si₂₂₃CH₄₈", "forms_relaxed_by_dft": 1, "bonded_neighbours_Å": {"C58": "Si74 2.05, Si75 2.05, Si38 2.06, Si42 2.06"}, "loewdin_charges_e": {"C58": -0.74, "mean of all atoms": 0.04}, "gap_eV": {"r²SCAN+rVV10": 1.01, "HSE06-D3(BJ)": 1.44}, "band_edges_from_the_vacuum_eV": {"r²SCAN+rVV10": {"highest_filled": -4.98, "lowest_empty": -3.97}, "HSE06-D3(BJ)": {"highest_filled": -5.2, "lowest_empty": -3.76}}, "dipole_e_Å": 0.13, "positions_Å": "Si38 5.94 6.23 21.43; Si42 5.94 9.61 21.43; C58 5.94 7.92 20.26; Si74 4.28 7.92 19.05; Si75 7.60 7.92 19.05"}, {"state": "C in the fourth atomic layer (under a dimer row)", "formula": "Si₂₂₃CH₄₈", "forms_relaxed_by_dft": 1, "bonded_neighbours_Å": {"C59": "Si39 2.01, Si43 2.01, Si75 2.02, Si76 2.02"}, "loewdin_charges_e": {"C59": -0.78, "mean of all atoms": 0.04}, "gap_eV": {"r²SCAN+rVV10": 1.01, "HSE06-D3(BJ)": 1.43}, "band_edges_from_the_vacuum_eV": {"r²SCAN+rVV10": {"highest_filled": -4.97, "lowest_empty": -3.96}, "HSE06-D3(BJ)": {"highest_filled": -5.19, "lowest_empty": -3.75}}, "dipole_e_Å": 0.15, "positions_Å": "Si39 9.90 6.24 21.17; Si43 9.90 9.60 21.17; C59 9.90 7.92 20.08; Si75 8.17 7.92 19.04; Si76 11.63 7.92 19.04"}, {"state": "C in the sixth atomic layer", "formula": "Si₂₂₃CH₄₈", "forms_relaxed_by_dft": 1, "bonded_neighbours_Å": {"C87": "Si102 2.03, Si75 2.04, Si71 2.04, Si103 2.05"}, "loewdin_charges_e": {"C87": -0.75, "mean of all atoms": 0.04}, "gap_eV": {"r²SCAN+rVV10": 0.99, "HSE06-D3(BJ)": 1.41}, "band_edges_from_the_vacuum_eV": {"r²SCAN+rVV10": {"highest_filled": -4.96, "lowest_empty": -3.98}, "HSE06-D3(BJ)": {"highest_filled": -5.18, "lowest_empty": -3.77}}, "dipole_e_Å": 0.14, "positions_Å": "Si71 7.88 4.25 18.67; Si75 7.88 7.63 18.67; C87 7.89 5.94 17.53; Si102 6.22 5.94 16.38; Si103 9.61 5.94 16.42"}, {"state": "C in the ninth atomic layer", "formula": "Si₂₂₃CH₄₈", "forms_relaxed_by_dft": 1, "bonded_neighbours_Å": {"C139": "Si122 2.03, Si151 2.04, Si155 2.04, Si123 2.04"}, "loewdin_charges_e": {"C139": -0.75, "mean of all atoms": 0.04}, "gap_eV": {"r²SCAN+rVV10": 0.99, "HSE06-D3(BJ)": 1.42}, "band_edges_from_the_vacuum_eV": {"r²SCAN+rVV10": {"highest_filled": -4.96, "lowest_empty": -3.97}, "HSE06-D3(BJ)": {"highest_filled": -5.18, "lowest_empty": -3.76}}, "dipole_e_Å": 0.15, "positions_Å": "Si122 6.23 7.92 14.67; Si123 9.61 7.92 14.70; C139 7.93 7.92 13.54; Si151 7.92 6.22 12.41; Si155 7.93 9.62 12.41"}]}, "run_times": ["r²SCAN+rVV10 relaxation in our DFT code, with the learned potential PET-MAD choosing the steps, 8 runs (272 atoms): 135 to 391 s each on 16 vCPUs (AMD EPYC, Intel Xeon).", "r²SCAN+rVV10 single point in our DFT code, with a search for lower electronic states, 7 runs (272 atoms): 198 to 368 s each on 16 vCPUs (AMD EPYC).", "a run of our DFT code that needed more memory (272 atoms): 323 s on 16 vCPUs (AMD EPYC).", "r²SCAN+rVV10 single point in our DFT code, with a search for lower electronic states (272 atoms): 250 s on 32 vCPUs (Intel Xeon).", "rev-vdW-DF2 single point in our DFT code, with a search for lower electronic states, 8 runs (272 atoms): 139 to 334 s each on 16 vCPUs (AMD EPYC, Intel Xeon).", "RPBE single point in our DFT code, with a search for lower electronic states, 8 runs (272 atoms): 112 to 202 s each on 16 vCPUs (AMD EPYC).", "HSE06-D3(BJ) single point in our DFT code, with a search for lower electronic states, 8 runs (272 atoms): 32 to 33 s each on one H200."]}